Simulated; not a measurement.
{"formula": "Ca2Au5Si3", "space_group": "Cmc2_1", "property": "Bader charges", "method": {"name": "r²SCAN, with Bader's analysis of the density", "program": "our DFT code", "known_error": "In our tests on over 100 crystals, our DFT code's and VASP's mean charges of an element differed by 0.01 e in the median, and by about 0.3 e at most, in perchlorates, where our DFT code's match a calculation with all the electrons."}, "notes": ["Sites are numbered by element in the order of the structure's list, and are given only where an element's atoms differ by 0.05 e or more.", "A Bader charge is not an oxidation state: in a salt it's usually smaller, and in an alloy it also counts how the atoms share the space.", "Our own script averages the atoms' charges, and gives any maximum of the density on a bond between two like atoms of a non-metal or metalloid to those atoms.", "Electrons between the atoms, as in an electride, count as an atom's unless the density has a maximum there.", "The values leave out spin–orbit coupling."], "values": {"mean_charges_e": {"Ca": 1.43, "Au": -0.83, "Si": 0.43}, "charges_of_unlike_sites_e": {"Au1": -0.95, "Au2": -0.65, "Au3": -0.9, "Au4": -0.54, "Au5": -1.11, "Si1": 0.48, "Si2": 0.54, "Si3": 0.27}, "mean_basin_volumes_Å3": {"Ca": 12.9, "Au": 23.8, "Si": 15.5}}, "structure": {"cell": {"a": 4.384, "b": 24.742, "c": 7.059}, "sites": [["Ca", "4a", 0, 0.019, 0], ["Ca", "4a", 0, 0.3236, 0.0206], ["Au", "4a", 0, 0.1011, 0.3287], ["Au", "4a", 0, 0.1803, 0.8805], ["Au", "4a", 0, 0.2233, 0.2517], ["Au", "4a", 0, 0.3793, 0.5535], ["Au", "4a", 0, 0.4483, 0.2017], ["Si", "4a", 0, 0.1009, 0.6792], ["Si", "4a", 0, 0.2764, 0.544], ["Si", "4a", 0, 0.4509, 0.8005]], "relaxed_in": "r²SCAN", "starting_structure": "a calculated one from the Alexandria database"}, "ground_state": {"method": "r²SCAN", "program": "our DFT code", "energy_above_hull_meV_per_atom": 77, "magnetic_order": "none"}, "run_times": {"this_property": ["Our DFT code, r²SCAN single point with Bader charges (20 atoms, 288 k-points): 34 s on 16 vCPUs (AMD EPYC)."]}}